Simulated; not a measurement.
{"formula": "CsGaS3", "space_group": "P2_1/c", "property": "dielectric response", "method": {"name": "r²SCAN perturbation theory for the field, and r²SCAN+rVV10 finite displacements for the vibrations, at 0 K", "program": "dft", "known_error": "In our tests against measurements, in r²SCAN, electronic permittivities of main-group and closed-shell compounds were typically 4% too high (65 crystals), and static ones under 20 were 4% off (85, mostly measured at room temperature)."}, "notes": ["The indices and the reflectance, at normal incidence, hold well below the gap and above the vibrations, and the polarisability is by Clausius and Mossotti's relation. A single permittivity is a mean over directions, and the single index and the reflectance follow from the mean electronic permittivity. The principal indices are listed lowest first, and the birefringence is their spread.", "Tensors have x along a and y in the plane of a and b, and a Born tensor is that of the atom at its site's listed position, with a row for each direction of the field. An element's sites are numbered in the structure's order.", "The listed frequencies are harmonic, at Γ and transverse, with each degenerate set given once. Stability away from Γ wasn't calculated.", "The remaining notes are on the crystal's structure and ground state.", "The gap in r²SCAN+rVV10 is typically 20 to 30% too narrow, by our tests."], "structure": {"cell": {"a": 7.489, "b": 12.443, "c": 6.373, "beta": 107.95}, "sites": [["Cs", "4e", 0.2444, 0.0829, 0.2112], ["Ga", "4e", 0.3136, 0.7278, 0.3623], ["S", "4e", 0.0554, 0.6733, 0.8678], ["S", "4e", 0.1977, 0.5818, 0.1453], ["S", "4e", 0.4882, 0.6724, 0.6992]], "relaxed_in": "r²SCAN+rVV10", "starting_structure": "a calculated one from the Materials Project"}, "values": {"static_permittivity": 7.44, "electronic_permittivity": 3.9, "ionic_permittivity": 3.54, "refractive_index": 1.97, "principal_refractive_indices": [1.883, 1.937, 2.097], "birefringence": 0.214, "reflectance_below_the_gap": 0.107, "electronic_polarisability_Å3_per_formula_unit": 16.6, "static_permittivity_tensor": [[6.21, 0, -0.34], [0, 6.29, 0], [-0.34, 0, 9.81]], "electronic_permittivity_tensor": [[3.57, 0, -0.14], [0, 3.75, 0], [-0.14, 0, 4.37]], "born_charges_e": [{"site": "Cs", "mean": 1.41, "tensor": [[1.4, 0.05, -0.02], [0.05, 1.47, -0.06], [-0.01, -0.08, 1.35]]}, {"site": "Ga", "mean": 2.14, "tensor": [[1.8, 0.11, -0.32], [-0.1, 1.69, 0.01], [-0.72, 0.11, 2.92]]}, {"site": "S1", "mean": -0.91, "tensor": [[-1.05, -0.15, -0.07], [-0.23, -0.86, -0.17], [0.3, 0, -0.82]]}, {"site": "S2", "mean": -0.93, "tensor": [[-0.73, -0.12, 0.1], [-0.13, -1.0, -0.28], [0.07, -0.41, -1.05]]}, {"site": "S3", "mean": -1.7, "tensor": [[-1.43, 0.32, 0.31], [0.2, -1.3, 0.02], [0.38, -0.02, -2.39]]}], "infrared_active_frequencies_cm-1": [31, 43, 43, 64, 71, 72, 76, 93, 98, 130, 139, 140, 157, 166, 174, 181, 185, 309, 318, 321, 331, 339, 344, 358, 372, 488, 490], "permittivity_that_each_adds": [0.08, 1.2, 0.01, 0.43, 0.41, 0.18, 0.09, 0.0, 0.01, 0.03, 0.0, 0.1, 0.04, 0.07, 0.11, 0.21, 0.0, 0.14, 0.16, 0.0, 0.01, 0.05, 0.08, 0.12, 0.02, 0.0, 0.0], "other_optical_frequencies_cm-1": [33, 38, 40, 40, 45, 53, 60, 71, 72, 73, 94, 102, 129, 138, 141, 158, 164, 180, 181, 187, 312, 319, 321, 334, 338, 355, 361, 376, 488, 490], "highest_polar_longitudinal_frequency_cm-1": 490}, "ground_state": {"method": "r²SCAN+rVV10", "program": "dft", "energy_above_hull_meV_per_atom": 13, "magnetic_order": "none"}, "notes_on_the_results": {"notes": ["Of the 3.54 that the ions add to the mean permittivity, 1.20 comes from the vibration at 43 cm⁻¹ (kinetic energy 56% Cs, 24% S and 20% Ga), 0.43 from that at 64 cm⁻¹ (71% Cs, 15% S and 14% Ga) and 0.41 from that at 71 cm⁻¹ (54% Cs, 34% S and 12% Ga). The polar vibrations' mean frequency, weighted by what each adds and taken over inverse squares, is 61 cm⁻¹. That leaves out those under 43 cm⁻¹, which together add only 0.08.", "The lowest optical vibration's kinetic energy is 90% Cs, and the highest one's 100% S.", "The structure's symmetry forbids piezoelectricity."]}, "run_times": {"this_property": ["r²SCAN+rVV10 finite-difference Γ-point phonons with their ground state (20 atoms, 40 k-points): 2.9 min on 16 vCPUs (AMD EPYC).", "r²SCAN DFPT permittivity and Born charges with their ground state (20 atoms, 40 k-points, further k-points of its own for the field's response): 30 s on 16 vCPUs (AMD EPYC).", "Together these used 54 vCPU-minutes."]}}